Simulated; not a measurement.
{"subject": "Ge with Cd on 1.56% of the Ge sites (6.8×10²⁰ cm⁻³)", "series": ["Dopants on 1.56% of the Ge sites of Ge (6.8×10²⁰ cm⁻³)", "Cd in Ge"], "host": {"name": "Ge", "space_group": "Fd-3m", "conventional_vectors_ang": {"a": [5.676, 0.0, 0.0], "b": [0.0, 5.676, 0.0], "c": [0.0, 0.0, 5.676]}, "about": "Its lattice was relaxed beforehand in our DFT code, with r²SCAN. Its conduction edge is taken at L, whose valleys hold nearly all of its electrons, though at this lattice most of these methods put the valley at Γ a little lower.", "conduction_edge_at": "L", "valence_edge_at": "Γ"}, "cell": {"about": "One neutral dopant in a periodic cell with the undoped lattice, so the dopants form an ordered array, all of them substitutional, with no pairs, clusters or compensating defects. It doesn't show whether so much can be dissolved, or how much of it would be active in a real sample. In particular, one neutral dopant can't form a negative DX centre by taking another's electron.", "formula": "Ge63Cd", "nearest_dopants_apart_ang": 11.4, "vectors_ang": [[11.353, 0.0, 0.0], [0.0, 11.353, 0.0], [0.0, 0.0, 11.353]]}, "structure": {"method": "r²SCAN in VASP 6.6.1 (our patched build), on a k-mesh of 3×3×3, through Γ, with our own optimiser. PBEsol first relaxed 6 starts with no symmetry in a cell of 64 atoms: the dopant on its site, with its neighbours moved out or in, with a bond broken in either of two ways, and shaken. r²SCAN then relaxed the lowest few there, each with the symmetry that it nearly had, and the best once more with no symmetry and a bond stretched. A form with less symmetry is taken only if it's lower by about 0.03 eV. In r²SCAN, a dopant whose valence differs from the replaced atom's began with a moment, and unless one is given lost it, or was lower without it. A hybrid's own relaxation, which wasn't run, might trap a carrier that this leaves free.", "site": "Ge site, beside 4 Ge", "point_group": "-43m", "keeps_the_site's_symmetry": true, "dopant's_move_ang": 0.0, "bonds_ang": ["Ge 2.541", "Ge 2.541", "Ge 2.541", "Ge 2.541"], "the_replaced_atom's_bonds_ang": ["Ge 2.458", "Ge 2.458", "Ge 2.458", "Ge 2.458"], "atoms_near_the_dopant_ang": ["Cd 0.000 0.000 0.000", "Ge -1.467 -1.467 -1.467", "Ge -1.467 1.467 1.467", "Ge 1.467 -1.467 1.467", "Ge 1.467 1.467 -1.467", "Ge -0.017 2.850 2.850", "Ge 0.017 2.850 -2.850", "Ge 0.017 -2.850 2.850", "Ge -0.017 -2.850 -2.850", "Ge 2.850 -0.017 2.850", "Ge 2.850 0.017 -2.850", "Ge 2.850 2.850 -0.017", "Ge 2.850 -2.850 0.017", "Ge -2.850 0.017 2.850", "Ge -2.850 -0.017 -2.850", "Ge -2.850 2.850 0.017", "Ge -2.850 -2.850 -0.017"]}, "lattice_strain": {"method": "r²SCAN in VASP 6.6.1 (our patched build): the doped cell's stress, less the undoped cell's and corrected for the plane waves' cutoff and the forces left on its atoms, over the host's stiffness. This is the strain that would free the cell, to first order, averaged over the dopant's orientations. It includes the free carriers' own effect. The bands below are at the undoped lattice, and the gap's further change is the undoped host's under this strain, in r²SCAN.", "known_error": "Against measured lattices, for 17 dopants in Si, Ge, diamond, GaAs, GaSb and two oxides, the median error in the strain over the dopants' density was 0.25 Å³, or 9%, with every sign right, which passed our check. In those oxides, Nb's in SrTiO₃ was 1% too large, and Sn's in In₂O₃ 37% too small. It has no layered host.", "mean_linear_strain_percent": 0.225, "linear_strain_over_the_dopants'_density_ang3": 3.29, "gap's_further_change_eV": -0.023}, "bands": {"method": "Each method is a self-consistent run in VASP 6.6.1 (our patched build) on the structure above, with a Gaussian smearing of 0.08 eV and no spin–orbit coupling. Our own script unfolds its orbitals by projecting them on the host's Bloch states. A doped cell's band edge is where most of the weight of the host's edge state has gone, so the dopant's own states may lie in the gap beyond it. Where the dopant splits degenerate states, an edge or valley is the mean of those that fold onto one k-point of the cell. Changes are from the same cell with no dopant, and an edge's own shift is against the mean potential at the cores of the host's atoms beyond the dopant's neighbours. A share on an atom is that of the weight within all the atoms' spheres. Carriers count as free where over half of their orbital (or 35%, if that gives a whole number of them) lies on the host's few states nearest the edge, or nearly all on its nearest dozen, and the edge itself holds some. Two filled orbitals that share one such state evenly count as one. The plane waves reach 330 eV, with the PAW files Cd_GW and Ge_GW. The undoped host's Fermi surface for that many carriers comes from fine k-meshes of its primitive cell, in the same method, at 0 K, and gives the rigid bands' values. The unfolded band's shift and slope at 4 pairs of k-points then give the values with the dopant, and those with the same carriers in a uniform background in its place. Those points lie away from the array's Bragg planes, on HSE06's surface for the nearest of 0.5, 1, 2 or 3 carriers in the cell. An ordered array also slows an orbital just by mixing in the host's states that it folds nearby, as a random alloy wouldn't. So the slope is divided by that which the same mixture of up to 14 of the nearest would have in the rigid bands. The Fermi level and the edges keep the array's repulsion between those states, except among nearly level ones, whose mean is taken. The optical mass is ne²/ε₀ωp², with ωp unscreened, so a measured plasma edge lies lower by about √ε∞. It has no enhancement by phonons. None of these functionals has the carriers' dynamical screening, which narrows a real doped crystal's gap, and only the hybrid has part of their exchange. The absorption edge is the lowest vertical transition that the carriers don't block, whether or not it's allowed, with no excitons or band tails. The band that holds no carriers is taken to shift as its edge does. The array folds host states near the valence edge onto each other, and the dopant's self-consistent potential mixes them. The scattering potential is the root-mean-square matrix element between those that first become nearly level, about 0.38 eV from the edge and 0.55 Å⁻¹ apart, times the cell's volume. Where a second band is nearly level at the same wavevector, the mean includes the element with it too, which may be zero by symmetry. In the Born approximation the rate of scattering between them goes as its square. It isn't a mobility, and says nothing of scattering between other states. It's left out where the dopant mixes them strongly with further levels.", "known_error": "The masses missed our check against measured plasma energies: for 10 pairs of host and dopant, HSE06's median error was 32%, and the meta-GGAs' 19 to 34%. In HSE06, Mo in In₂O₃ got no mass, and counts as a miss. P in Ge was within 1%, Sn in In₂O₃ about 10% too light, C in GaAs 45% too heavy, and Nb in SrTiO₃ 65% too light. Two labs' masses for Al in ZnO themselves differ by a factor of 1.8. The rise of the absorption edge, or of the Fermi level over the valence edge, missed our check: for 10 donors in oxides and GaN, HSE06's was always above the measured one, by a median of 0.24 eV, or 82%, and the meta-GGAs' by 0.23 to 0.29 eV. It had the right order in 39 of the 41 pairs of one lab's samples that differ by over 0.05 eV. The gap's narrowing by carriers missed our check: for Si in β-Ga₂O₃ and Zn in GaAs, HSE06 gave only about 12% of that inferred from measurements, and the meta-GGAs about 5%. In our tests on F in ZnO and Al in Si, a cutoff of 620 eV with finer grids moved the meta-GGAs' change of gap, Fermi level and mass by at most 1%. For Al in 54 atoms of Si, a finer k-mesh moved HSE06's by 3%, 1% and under 1%. The array's shape matters. For 147 dopants in two shapes of cell, scaled to one concentration, r²SCAN's change of gap differed by a median of 0.012 eV (28% of it), and for one in ten by over 0.04 eV, or more than its own size. Between two shapes of cell, for 120 donors and acceptors in r²SCAN, the dopant's effect on the Fermi level differed by a median of 0.006 eV (2% of its depth), and for one in ten by over 0.04 eV (9%). Its effect on the mass differed by under 4% of the mass for nine in ten.", "HSE06, a screened hybrid": {"k_mesh": "2×2×2, shifted off Γ", "spin": "It was run without spin.", "outcome": "Each dopant gives 2 free holes to the host's valence band, or 1.4×10²¹ cm⁻³.", "undoped_gap_eV": 0.734, "gap_change_eV": -0.256, "conduction_edge": {"shift_eV": 0.069, "weight_kept_percent": 93, "on_the_dopant_percent": 0.4, "split_between": [{"shift_eV": 0.042, "weight_percent": 73}, {"shift_eV": 0.278, "weight_percent": 13}]}, "valence_edge": {"shift_eV": 0.326, "weight_kept_percent": 79, "on_the_dopant_percent": 6.2, "split_between": [{"shift_eV": -0.658, "weight_percent": 19}, {"shift_eV": 0.326, "weight_percent": 79}]}, "next_valleys": [{"band": "conduction", "at": "Γ", "from_the_edge_when_undoped_eV": -0.042, "change_eV": 0.003}, {"band": "conduction", "at": "0.81 of the way from Γ to X", "from_the_edge_when_undoped_eV": 0.322, "change_eV": -0.001}], "free_holes": {"undoped_in_a_uniform_background": {"gap_change_eV": -0.029, "absorption_edge's_rise_eV": 0.821, "optical_mass_in_electron_masses": 0.311, "unscreened_plasma_energy_eV": 2.46}, "undoped_with_rigid_bands": {"absorption_edge's_rise_eV": 0.867, "optical_mass_in_electron_masses": 0.314, "unscreened_plasma_energy_eV": 2.45, "states_at_the_fermi_level_per_eV_cm3": 4.7e+21}}, "band_at_the_fermi_surface": {"slope_over_the_undoped_band's": 0.96, "at_each_pair_of_k_points": [0.96, 0.96, 0.96], "with_only_the_seven_nearest_put_down_to_the_array": 0.85, "with_the_array's_own_slowing": 0.76, "weight_kept_percent": 59, "on_the_dopant_percent": 8.9, "mostly_in_its_shell": "p", "on_the_replaced_atom_when_undoped_percent": 1.6}, "scattering_potential_for_holes_eV_ang3": 200.0, "notes": ["At some of the sampled k-points the unfolded band isn't well defined, and the values rest on the others.", "The dopant's effect on the Fermi level's depth is uncertain, as another method's note shows.", "The mass with the dopant is rough, and may change much with the cell, since the band keeps only 59% of its weight at the sampled k-points.", "It's given no absorption edge with the dopant, since the conduction band wasn't followed at that transition's k-point.", "In this method the undoped conduction band has another state 0.03 eV further into the gap than the edge that is followed, and so a narrower gap than is given."]}, "r²SCAN, a meta-GGA": {"k_mesh": "6×6×6, shifted off Γ", "spin": "It was started with a moment, and lost it.", "outcome": "Each dopant gives 2 free holes to the host's valence band, or 1.4×10²¹ cm⁻³.", "undoped_gap_eV": 0.448, "gap_change_eV": -0.202, "conduction_edge": {"shift_eV": 0.073, "weight_kept_percent": 93, "on_the_dopant_percent": 0.4, "split_between": [{"shift_eV": 0.045, "weight_percent": 73}, {"shift_eV": 0.278, "weight_percent": 13}]}, "valence_edge": {"shift_eV": 0.275, "weight_kept_percent": 80, "on_the_dopant_percent": 6.2, "split_between": [{"shift_eV": -0.655, "weight_percent": 18}, {"shift_eV": 0.275, "weight_percent": 80}]}, "next_valleys": [{"band": "conduction", "at": "Γ", "from_the_edge_when_undoped_eV": -0.062, "change_eV": 0.007}, {"band": "conduction", "at": "0.81 of the way from Γ to X", "from_the_edge_when_undoped_eV": 0.346, "change_eV": -0.002}], "free_holes": {"undoped_in_a_uniform_background": {"gap_change_eV": 0.015, "absorption_edge's_rise_eV": 0.883, "optical_mass_in_electron_masses": 0.314, "unscreened_plasma_energy_eV": 2.45}, "undoped_with_rigid_bands": {"absorption_edge's_rise_eV": 0.891, "optical_mass_in_electron_masses": 0.312, "unscreened_plasma_energy_eV": 2.46, "states_at_the_fermi_level_per_eV_cm3": 4.8e+21}, "rigid_bands'_change_with_spin_orbit_coupling": {"fermi_level's_depth_eV": 0.092, "optical_mass_percent": 10}}, "band_at_the_fermi_surface": {"slope_over_the_undoped_band's": 0.94, "at_each_pair_of_k_points": [0.94, 0.94, 0.94], "with_only_the_seven_nearest_put_down_to_the_array": 0.84, "with_the_array's_own_slowing": 0.75, "weight_kept_percent": 59, "on_the_dopant_percent": 9.0, "mostly_in_its_shell": "p", "on_the_replaced_atom_when_undoped_percent": 1.6}, "scattering_potential_for_holes_eV_ang3": 180.0, "notes": ["At some of the sampled k-points the unfolded band isn't well defined, and the values rest on the others.", "The dopant's effect on the Fermi level's depth is uncertain. Against the uniform background it's -0.06 eV by the sampled k-points, but -0.12 eV by the two cells' own k-meshes, of a depth of 0.43 eV.", "The mass with the dopant is rough, and may change much with the cell, since the band keeps only 59% of its weight at the sampled k-points.", "It's given no absorption edge with the dopant, since the conduction band wasn't followed at that transition's k-point.", "In this method the undoped conduction band has another state 0.06 eV further into the gap than the edge that is followed, and so a narrower gap than is given."]}, "TASK, a meta-GGA made for band gaps": {"k_mesh": "6×6×6, shifted off Γ", "spin": "It was started with a moment, and lost it.", "outcome": "Each dopant gives 2 free holes to the host's valence band, or 1.4×10²¹ cm⁻³.", "undoped_gap_eV": 0.785, "gap_change_eV": -0.221, "conduction_edge": {"shift_eV": 0.082, "weight_kept_percent": 93, "on_the_dopant_percent": 0.4, "split_between": [{"shift_eV": 0.05, "weight_percent": 73}, {"shift_eV": 0.307, "weight_percent": 14}]}, "valence_edge": {"shift_eV": 0.304, "weight_kept_percent": 80, "on_the_dopant_percent": 6.3, "split_between": [{"shift_eV": -0.719, "weight_percent": 18}, {"shift_eV": 0.304, "weight_percent": 80}]}, "next_valleys": [{"band": "conduction", "at": "Γ", "from_the_edge_when_undoped_eV": -0.077, "change_eV": 0.011}, {"band": "conduction", "at": "0.81 of the way from Γ to X", "from_the_edge_when_undoped_eV": 0.439, "change_eV": -0.015}], "free_holes": {"undoped_in_a_uniform_background": {"gap_change_eV": 0.017, "absorption_edge's_rise_eV": 0.937, "optical_mass_in_electron_masses": 0.296, "unscreened_plasma_energy_eV": 2.53}, "undoped_with_rigid_bands": {"absorption_edge's_rise_eV": 0.943, "optical_mass_in_electron_masses": 0.294, "unscreened_plasma_energy_eV": 2.53, "states_at_the_fermi_level_per_eV_cm3": 4.4e+21}}, "band_at_the_fermi_surface": {"slope_over_the_undoped_band's": 0.92, "at_each_pair_of_k_points": [0.92, 0.92, 0.92], "with_only_the_seven_nearest_put_down_to_the_array": 0.82, "with_the_array's_own_slowing": 0.73, "weight_kept_percent": 58, "on_the_dopant_percent": 9.6, "mostly_in_its_shell": "p", "on_the_replaced_atom_when_undoped_percent": 1.6}, "scattering_potential_for_holes_eV_ang3": 200.0, "notes": ["At some of the sampled k-points the unfolded band isn't well defined, and the values rest on the others.", "The dopant's effect on the Fermi level's depth is uncertain. Against the uniform background it's -0.08 eV by the sampled k-points, but -0.14 eV by the two cells' own k-meshes, of a depth of 0.46 eV.", "The mass with the dopant is rough, and may change much with the cell, since the band keeps only 58% of its weight at the sampled k-points.", "It's given no absorption edge with the dopant, since the conduction band wasn't followed at that transition's k-point.", "In this method the undoped conduction band has another state 0.08 eV further into the gap than the edge that is followed, and so a narrower gap than is given."]}, "LAK, a meta-GGA made for gaps and bonding": {"k_mesh": "6×6×6, shifted off Γ", "spin": "It was started with a moment, and lost it.", "outcome": "Each dopant gives 2 free holes to the host's valence band, or 1.4×10²¹ cm⁻³.", "undoped_gap_eV": 0.754, "gap_change_eV": -0.237, "conduction_edge": {"shift_eV": 0.069, "weight_kept_percent": 92, "on_the_dopant_percent": 0.3, "split_between": [{"shift_eV": 0.041, "weight_percent": 82}, {"shift_eV": 0.281, "weight_percent": 11}]}, "valence_edge": {"shift_eV": 0.306, "weight_kept_percent": 77, "on_the_dopant_percent": 7.0, "split_between": [{"shift_eV": -0.612, "weight_percent": 21}, {"shift_eV": 0.308, "weight_percent": 77}]}, "next_valleys": [{"band": "conduction", "at": "Γ", "from_the_edge_when_undoped_eV": 0.032, "change_eV": -0.007}, {"band": "conduction", "at": "0.81 of the way from Γ to X", "from_the_edge_when_undoped_eV": 0.301, "change_eV": 0.003}], "free_holes": {"undoped_in_a_uniform_background": {"gap_change_eV": 0.007, "absorption_edge's_rise_eV": 0.828, "optical_mass_in_electron_masses": 0.325, "unscreened_plasma_energy_eV": 2.41}, "undoped_with_rigid_bands": {"absorption_edge's_rise_eV": 0.845, "optical_mass_in_electron_masses": 0.323, "unscreened_plasma_energy_eV": 2.42, "states_at_the_fermi_level_per_eV_cm3": 4.9e+21}}, "band_at_the_fermi_surface": {"slope_over_the_undoped_band's": 0.92, "at_each_pair_of_k_points": [0.93, 0.93, 0.92], "with_only_the_seven_nearest_put_down_to_the_array": 0.81, "with_the_array's_own_slowing": 0.71, "weight_kept_percent": 54, "on_the_dopant_percent": 10.0, "mostly_in_its_shell": "p", "on_the_replaced_atom_when_undoped_percent": 1.6}, "notes": ["At some of the sampled k-points the unfolded band isn't well defined, and the values rest on the others.", "The dopant's effect on the Fermi level's depth is uncertain. Against the uniform background it's -0.08 eV by the sampled k-points, but -0.14 eV by the two cells' own k-meshes, of a depth of 0.41 eV.", "The mass with the dopant is rough, and may change much with the cell, since the band keeps only 54% of its weight at the sampled k-points.", "It's given no absorption edge with the dopant, since the conduction band wasn't followed at that transition's k-point."]}}, "run_times": ["PBEsol relaxation of a doped cell in VASP, 6 runs (64 atoms): 148 to 581 s each on 8 vCPUs (AMD EPYC, Intel Xeon).", "r²SCAN relaxation of a doped cell in VASP, 2 runs (64 atoms): 228 to 428 s each on 16 vCPUs (Intel Xeon).", "r²SCAN relaxation of a doped cell in VASP (64 atoms): 661 s on 32 vCPUs (AMD EPYC).", "r²SCAN bands of the doped cell in VASP, 2 runs (64 atoms): 322 to 666 s each on 32 vCPUs (AMD EPYC, Intel Xeon).", "r²SCAN stress of the doped cell in VASP (64 atoms): 1,005 s on 16 vCPUs (AMD EPYC).", "r²SCAN stress of the undoped cell in VASP (64 atoms): 479 s on 16 vCPUs (AMD EPYC).", "r²SCAN bands of the undoped cell in VASP (64 atoms): 235 s on 32 vCPUs (AMD EPYC).", "r²SCAN bands of the undoped cell with carriers in a uniform background in VASP (64 atoms): 211 s on 32 vCPUs (Intel Xeon).", "TASK bands of the doped cell in VASP (64 atoms): 747 s on 32 vCPUs (Intel Xeon).", "TASK bands of the undoped cell in VASP (64 atoms): 486 s on 32 vCPUs (AMD EPYC).", "TASK bands of the undoped cell with carriers in a uniform background in VASP (64 atoms): 221 s on 32 vCPUs (AMD EPYC).", "LAK bands of the doped cell in VASP (64 atoms): 652 s on 32 vCPUs (AMD EPYC).", "LAK bands of the undoped cell in VASP (64 atoms): 354 s on 32 vCPUs (AMD EPYC).", "LAK bands of the undoped cell with carriers in a uniform background in VASP (64 atoms): 315 s on 32 vCPUs (AMD EPYC).", "HSE06 bands of the doped cell in VASP (64 atoms): 1,793 s on 32 vCPUs (AMD EPYC).", "HSE06 bands of the undoped cell in VASP (64 atoms): 1,483 s on 32 vCPUs (AMD EPYC).", "HSE06 bands of the undoped cell with carriers in a uniform background in VASP (64 atoms): 1,227 s on 32 vCPUs (Intel Xeon)."]}